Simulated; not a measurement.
{"formula": "Ba2SrV2O8", "space_group": "R3m", "property": "dielectric response", "method": {"name": "r²SCAN perturbation theory, at 0 K", "program": "dft"}, "notes": ["The indices and the reflectance, at normal incidence, hold well below the gap and above the vibrations, and the polarisability is by Clausius and Mossotti's relation. A single permittivity is a mean over directions, and the single index and the reflectance follow from the mean electronic permittivity. The principal indices are listed lowest first, and the birefringence is their spread.", "Tensors have x along a and y in the plane of a and b, and a Born tensor is that of the atom at its site's listed position, with a row for each direction of the field. An element's sites are numbered in the structure's order.", "The listed frequencies are harmonic, at Γ and transverse, with each degenerate set given once, and a negative one is imaginary. Stability away from Γ wasn't calculated.", "The remaining notes are on the crystal's structure and ground state.", "In our tests on thirteen oxides of pentavalent V, the gap in r²SCAN was from 13% narrower than the measured one to 30% wider, and more often wider."], "structure": {"cell": {"a": 5.728, "c": 20.931}, "sites": [["Ba", "3a", 0, 0, 0], ["Ba", "3a", 0, 0, 0.2041], ["Sr", "3a", 0, 0, 0.4094], ["V", "3a", 0, 0, 0.6121], ["V", "3a", 0, 0, 0.7957], ["O", "3a", 0, 0, 0.5304], ["O", "3a", 0, 0, 0.8766], ["O", "9b", 0.1628, 0.8372, 0.7687], ["O", "9b", 0.1714, 0.8286, 0.3075]], "relaxed_in": "r²SCAN", "starting_structure": "a calculated one from the Materials Project"}, "values": {"static_permittivity": null, "electronic_permittivity": 3.66, "ionic_permittivity": null, "refractive_index": 1.91, "principal_refractive_indices": [1.91, 1.91, 1.917], "birefringence": 0.007, "reflectance_below_the_gap": 0.098, "electronic_polarisability_Å3_per_formula_unit": 22.2, "static_permittivity_tensor": null, "electronic_permittivity_tensor": [[3.65, 0, 0], [0, 3.65, 0], [0, 0, 3.67]], "born_charges_e": [{"site": "Ba1", "mean": 3.03, "tensor": [[2.79, 0, 0], [0, 2.79, 0], [0, 0, 3.52]]}, {"site": "Ba2", "mean": 2.74, "tensor": [[2.88, 0, 0], [0, 2.88, 0], [0, 0, 2.44]]}, {"site": "Sr", "mean": 2.87, "tensor": [[2.68, 0, 0], [0, 2.68, 0], [0, 0, 3.24]]}, {"site": "V1", "mean": 3.31, "tensor": [[3.28, 0, 0], [0, 3.28, 0], [0, 0, 3.38]]}, {"site": "V2", "mean": 3.44, "tensor": [[3.4, 0, 0], [0, 3.4, 0], [0, 0, 3.52]]}, {"site": "O1", "mean": -1.77, "tensor": [[-1.04, 0, 0], [0, -1.04, 0], [0, 0, -3.24]]}, {"site": "O2", "mean": -1.83, "tensor": [[-0.99, 0, 0], [0, -0.99, 0], [0, 0, -3.5]]}, {"site": "O3", "mean": -1.98, "tensor": [[-2.66, 0.87, 0.56], [0.87, -1.66, -0.32], [0.6, -0.34, -1.62]]}, {"site": "O4", "mean": -1.95, "tensor": [[-2.58, 0.7, 0.49], [0.7, -1.77, -0.28], [0.51, -0.3, -1.5]]}], "infrared_active_frequencies_cm-1": [48, 74, 117, 118, 132, 146, 162, 170, 191, 201, 327, 352, 364, 378, 386, 428, 791, 809, 822, 842, 861, 883], "permittivity_that_each_adds": null, "other_optical_frequencies_cm-1": [-110, 149], "highest_polar_longitudinal_frequency_cm-1": 935}, "ground_state": {"method": "r²SCAN", "program": "dft", "energy_above_hull_meV_per_atom": 9, "magnetic_order": "none"}, "notes_on_the_results": {"notes": ["The static permittivity is too unsure to count as a result. A vibration at Γ is imaginary, at 110i cm⁻¹, so in r²SCAN the crystal would distort, unless zero-point motion or heat holds it. The ions' response holds only at a minimum. Moving the atoms along the vibration at 110i cm⁻¹ would lower the space group to R3. As calculated, the static permittivity would be 24.2 in the plane of a and b and 10.4 along c, with a mean of 19.6.", "The lowest optical vibration's kinetic energy is 100% O, and the highest one's 97% O.", "By site, the lowest vibration's kinetic energy is 99% O3."], "on_the_method": {"known_error": "In our tests against measurements, in r²SCAN, electronic permittivities under 5, in transition metals' compounds, were typically 10% off (4 crystals)."}}, "run_times": {"this_property": ["r²SCAN DFPT Γ-point phonons, permittivity and Born charges with their ground state (13 atoms, 4×4×4 k-mesh, further k-points of its own for the field's response): 22 s on 16 vCPUs (AMD EPYC)."]}}